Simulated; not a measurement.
{"material": "amorphous Si₇₇Ca₂₃ oxynitride with 52% N", "nominal_atomic_percent": {"Ca": 9.56, "N": 30.38, "O": 28.04, "Si": 32.02}, "how_its_cells_were_made": "The learned potential PET-MAD-S 1.6 cooled 6 melts of about 99 atoms (starting temperature 3600 to 4200 K) at 80 to 92 K/ps, with its pressure corrected to DFT's, to 45% of their starting temperature, and then to 300 K in a few ps. VASP, in r²SCAN+rVV10 without spin, then relaxed each glass's atoms and volume at 0 K. Springs kept the hot anions from pairing. So fast a quench leaves more disorder than a real glass has, and the composition may really crystallise or unmix.", "cell": "Number 1 of 6. One cell's values scatter about the glass's.", "atoms_in_the_cell": {"Ca": 9, "N": 30, "O": 28, "Si": 32}, "structure": {"method": "A learned potential's quench, last relaxed in r²SCAN+rVV10 by our DFT code.", "cubic_cell_side_angstrom": 10.846, "positions_angstrom": {"Ca": [[1.93, 8.66, 8.58], [9.2, 7.88, 7.9], [3.45, 7.67, 5.13], [10.58, 0.22, 7.53], [7.54, 0.23, 4.48], [0.77, 4.79, 4.05], [2.47, 1.46, 9.27], [2.29, 4.96, 0.51], [6.45, 6.22, 2.0]], "N": [[8.83, 6.89, 10.02], [4.84, 7.64, 2.97], [2.52, 5.03, 9.12], [4.59, 9.34, 0.74], [2.41, 6.2, 2.94], [3.93, 6.72, 0.42], [2.81, 0.63, 1.16], [9.73, 4.23, 10.09], [0.82, 4.7, 6.84], [4.37, 0.95, 7.8], [4.07, 9.54, 6.32], [2.15, 8.48, 1.85], [4.82, 3.09, 9.45], [2.86, 1.18, 5.28], [8.64, 1.37, 2.53], [0.31, 6.69, 8.74], [5.76, 1.63, 2.0], [0.7, 1.42, 3.15], [4.16, 10.33, 2.99], [0.62, 2.49, 5.83], [9.68, 9.82, 3.31], [6.15, 4.25, 3.27], [7.32, 2.92, 0.4], [10.59, 6.65, 3.17], [0.33, 2.39, 8.52], [3.7, 2.53, 2.99], [6.96, 9.6, 2.71], [8.16, 0.73, 6.85], [1.05, 2.68, 0.38], [6.87, 5.1, 10.43]], "O": [[8.8, 10.1, 8.99], [5.39, 7.41, 6.57], [1.99, 10.76, 7.57], [2.34, 6.94, 7.03], [4.33, 8.44, 8.91], [5.1, 2.85, 5.33], [8.52, 7.56, 1.87], [0.05, 6.21, 0.62], [2.75, 3.92, 4.98], [0.36, 10.74, 5.27], [4.79, 4.04, 1.01], [9.54, 1.4, 10.31], [6.61, 9.42, 7.73], [6.6, 2.84, 7.58], [8.88, 9.85, 0.68], [3.11, 3.18, 7.4], [6.58, 5.15, 5.76], [8.72, 5.06, 1.64], [9.07, 3.46, 7.06], [7.19, 6.43, 8.04], [1.16, 8.46, 4.34], [0.08, 0.24, 1.17], [9.81, 8.78, 5.98], [6.64, 0.85, 9.2], [4.88, 5.15, 7.75], [7.59, 2.73, 5.13], [6.32, 7.71, 10.34], [0.32, 10.08, 9.64]], "Si": [[8.33, 4.32, 0.19], [3.49, 7.18, 2.01], [10.1, 0.53, 2.61], [1.23, 7.47, 2.97], [7.28, 6.57, 9.7], [7.39, 1.74, 1.58], [3.14, 9.81, 1.59], [4.16, 1.01, 2.29], [6.36, 3.8, 4.85], [5.09, 8.83, 7.43], [8.46, 9.18, 2.12], [5.56, 1.85, 8.42], [10.62, 9.28, 4.71], [1.29, 1.41, 1.44], [1.95, 3.52, 6.35], [4.72, 8.01, 10.5], [3.38, 0.17, 6.72], [7.51, 10.73, 8.2], [1.17, 1.22, 4.82], [5.36, 9.18, 2.43], [10.6, 2.69, 10.08], [3.81, 4.21, 8.5], [6.01, 5.98, 7.02], [5.16, 3.27, 2.4], [5.86, 3.75, 10.63], [1.55, 5.86, 7.95], [7.89, 2.38, 6.73], [9.72, 6.4, 1.8], [10.66, 3.28, 7.22], [3.67, 2.55, 4.67], [9.82, 10.59, 10.4], [10.22, 6.0, 9.94]]}}, "density": {"method": "The volume that VASP's r²SCAN+rVV10 gave after the learned potential's quench.", "known_error": "It was 4% from the measured density (root mean square) in 45 oxide glasses and dense films.", "g_per_cm3": 2.77}, "thermal_conductivity": {"method": "Calculated by the harmonic theory of Allen and Feldman, in r²SCAN+rVV10 without spin, by our plane-wave PAW DFT code. That relaxed the cell's atoms again at its volume, to 0.003 eV/Å, and found its force constants by perturbation theory, at 500 eV and Γ. They were interpolated to 4×4×4 wavevectors, with the long-ranged forces of the Born charges. A mode's diffusivity sums its couplings to the others by the heat flux, and we gave that sum's delta function a Gaussian's standard deviation of 1.6 meV, which is four spacings of the lower half of the modes. The modes have Bose–Einstein statistics, and the structure is frozen at every temperature. Anharmonicity, the long free paths of sound waves, any electrons' heat and a film's interfaces are left out.", "known_error": "It usually reads low, and it failed its check on films. For about 55 bulk oxide glasses at room temperature, it gave a median 0.8 of the measured value, and 0.65 to 1.1 for eight in ten. About a quarter of those were measured as diffusivities, which we multiplied by our own heat capacities. For 19 oxide and nitride films the median was 0.8 too, but that range was 0.5 to 1.6, and it predicted the changes between one laboratory's films no better than assuming none. In–Zn and In–Ga–Zn oxides read 0.45 to 0.75, and no oxide of Hf or Zr could be checked. Other temperatures are nearly unchecked, and the cold values can be much lower still, as Si₃N₄'s was at 100 K.", "at_300_k_w_per_m_k": 0.966, "along_x_y_and_z_at_300_k_w_per_m_k": [1.1, 0.907, 0.886], "by_temperature_w_per_m_k": {"100 K": 0.439, "150 K": 0.64, "200 K": 0.784, "250 K": 0.888, "300 K": 0.966, "400 K": 1.07, "500 K": 1.14, "600 K": 1.18}}, "dielectric_response": {"method": "Perturbation theory in r²SCAN+rVV10 by our DFT code, on a shifted 2×2×2 mesh, with the ions' part from the harmonic modes at Γ. One soft mode can dominate that part in a cell.", "known_error": "These weren't themselves checked against measurements. In 356 oxide cells both constants were a median 2% above those of a method in VASP, whose static constant erred by about 25% against measured oxides. That one was 1.6 to 1.8 times too high for five of nine films with much La or Zr, and only 0.4 to 0.6 of the four highest measured constants, those of Nb₂O₅, SrTa₂O₆, LaLuO₃ and a bismuth borate.", "electronic_dielectric_constant": 3.24, "static_dielectric_constant": 8.9, "mean_born_charges_e": {"Ca": 2.41, "N": -2.24, "O": -1.92, "Si": 3.1}}, "run_times": ["r²SCAN+rVV10 relaxation, perturbation theory with a field and Allen–Feldman sums in our DFT code (99 atoms): 427 s on 16 vCPUs (AMD EPYC)."]}